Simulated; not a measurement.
{"formula": "SrHfTiIr2", "space_group": "I-4m2", "property": "Mössbauer parameters", "of": {"nucleus": "193Ir"}, "method": {"name": "r²SCAN", "program": "dft", "known_error": "These runs use's own PAW data, which differ from the ground state's."}, "notes": ["Spin–orbit coupling is left out, which can move the gradients at and beside Hf and Ir. In our tests it moved some heavy elements' by next to nothing, and Bi's in Bi₂Se₃ by over half."], "structure": {"cell": {"a": 4.385, "c": 11.168}, "sites": [["Sr", "2a", 0, 0, 0], ["Hf", "2c", 0, 0.5, 0.25], ["Ti", "2d", 0, 0.5, 0.75], ["Ir", "4e", 0, 0, 0.3799]], "relaxed_in": "r²SCAN", "starting_structure": "a calculated one from the Alexandria database"}, "values": {"sites": {"Ir": {"isomer_shift_mm_per_s": 2.77, "quadrupole_splitting_mm_per_s": -4.93, "Vzz_1e21_V_per_m2": -31.9, "asymmetry": 0.08, "Vzz_axis": "along c (towards a neighbouring Ir)"}}}, "ground_state": {"method": "r²SCAN", "program": "dft", "energy_above_hull_meV_per_atom": null, "magnetic_order": "none"}, "notes_on_the_results": {"notes": ["The parameters are for atoms at rest. Velocities are for the γ ray of 73 keV. The splitting has the sign of eQVzz, for the ground level's tabulated quadrupole moment Q of +751 mb (Stone, IAEA, INDC(NDS)-0833, 2021).", "By Löwdin's projections in the DFT code, Ir's d orbitals hold 8.05 electrons, and dxy + dx²−y² − (dxz + dyz)/2 − dz² is +0.06, with z along the axis of Vzz. These counts move charge from anions to cations, so they compare only between sites with like neighbours, and to about 0.03 electron. A positive imbalance makes Vzz more positive, but uneven p orbitals, which aren't counted, often outweigh it.", "The isomer shift is against Ir metal, from the density at the nucleus by a straight line that is fitted to the measured shifts of 7 sites. So few sites make the known error itself unsure, and five of them are complex ions, which we calculated in salts of our own choice.", "The remaining notes are on the crystal's structure and ground state.", "We don't give the energy above the hull, which is in doubt."]}, "run_times": {"this_property": ["r²SCAN single point with electric field gradients (5 atoms, 4,000 k-points): 2.2 min on 4 vCPUs (Intel Xeon).", "r²SCAN single point with electric field gradients on a coarser k-mesh as a check (5 atoms, 1,600 k-points): 29 s on 4 vCPUs (Intel Xeon).", "r²SCAN single point (5 atoms, 864 k-points): 20 s on 4 vCPUs (AMD EPYC).", "Together these used 12 vCPU-minutes."]}}